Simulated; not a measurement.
{"formula": "Zn2P2S6", "space_group": "C2/m", "property": "electronic permittivity and Born charges", "method": {"name": "HSE06 perturbation theory, with the ions held, on the structure from r²SCAN+rVV10", "program": "dft", "known_error": "In our tests of HSE06 on 19 crystals without moments, the electronic permittivity was typically 2% from the measured one, and at worst 35% too low."}, "notes": ["The indices and the reflectance, at normal incidence, hold well below the gap and above the vibrations, and the polarisability is by Clausius and Mossotti's relation. A single permittivity is a mean over directions, and the single index and the reflectance follow from the mean electronic permittivity. The principal indices are listed lowest first, and the birefringence is their spread.", "Tensors have x along a and y in the plane of a and b, and a Born tensor is that of the atom at its site's listed position, with a row for each direction of the field. An element's sites are numbered in the structure's order.", "The structure's stability wasn't tested in HSE06.", "The remaining notes are on the crystal's structure and ground state.", "The gap in r²SCAN+rVV10 is typically 20 to 30% too narrow, by our tests."], "structure": {"cell": {"a": 5.946, "b": 10.297, "c": 6.758, "beta": 106.93}, "sites": [["Zn", "4g", 0, 0.1674, 0], ["P", "4i", 0.4434, 0, 0.8303], ["S", "4i", 0.2505, 0, 0.2462], ["S", "8j", 0.2474, 0.3345, 0.2474]], "relaxed_in": "r²SCAN+rVV10", "starting_structure": "a calculated one from the Materials Project"}, "values": {"electronic_permittivity": 5.71, "refractive_index": 2.39, "principal_refractive_indices": [2.042, 2.546, 2.546], "birefringence": 0.504, "reflectance_below_the_gap": 0.168, "electronic_polarisability_Å3_per_formula_unit": 28.9, "electronic_permittivity_tensor": [[6.48, 0, -0.02], [0, 6.48, 0], [-0.02, 0, 4.17]], "born_charges_e": [{"site": "Zn", "mean": 2.47, "tensor": [[2.99, 0, -0.01], [0, 2.99, 0], [0.01, 0, 1.43]]}, {"site": "P", "mean": 2.19, "tensor": [[2.9, 0, -0.04], [0, 2.91, 0], [-0.04, 0, 0.77]]}, {"site": "S1", "mean": -1.57, "tensor": [[-2.43, 0, -0.19], [0, -1.47, 0], [0, 0, -0.81]]}, {"site": "S2", "mean": -1.54, "tensor": [[-1.72, 0.44, 0.12], [0.43, -2.21, -0.19], [0.02, -0.02, -0.7]]}]}, "ground_state": {"method": "r²SCAN+rVV10", "program": "dft", "energy_above_hull_meV_per_atom": 0, "magnetic_order": "none"}, "notes_on_the_results": {"notes": ["Light that passes straight through the layers has indices of 2.545 and 2.546, which differ by 0.001."]}, "run_times": {"this_property": ["HSE06 single point (10 atoms, 3×3×3 k-mesh): 13 s on 16 vCPUs (AMD EPYC).", "HSE06 DFPT permittivity and Born charges with their ground state (10 atoms, 3×3×3 k-mesh, 4×4×4 k-mesh for the field's response in a reduced basis, 800-point k-mesh for the sum of the electric susceptibility, 2×2×2 k-mesh for the exact exchange in that response): 20 min on 16 vCPUs (AMD EPYC).", "Together these used 5.4 vCPU-hours."]}}